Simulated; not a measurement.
{"formula": "Sr(NO3)2", "space_group": "Pa-3", "property": "relaxed structure and ground state", "method": {"name": "PBE", "program": "dft", "in_general": "The crystal is relaxed with density functional theory in a plane-wave PAW code, using PBE, a GGA functional, with spin. DFT starts from a learned potential's guess (PET-MAD or PET-OMat) where that lies near the starting structure, and from the starting structure too where the guess goes far. A few collinear magnetic orders are tried wherever a moment survives, and the relaxation keeps the starting symmetry unless such an order lowers it. All this is at 0 K, for perfectly ordered crystals, without zero-point energy, spin–orbit coupling, a Hubbard U or long-range dispersion forces."}, "structure": {"cell": {"a": 7.924}, "sites": [["Sr", "4a", 0, 0, 0], ["N", "8c", 0.3418, 0.3418, 0.3418], ["O", "24d", 0.0285, 0.7301, 0.7837]], "relaxed_in": "PBE", "starting_structure": "a measured one from the Crystallography Open Database", "before_relaxation": {"space_group": "Pa-3", "cell": {"a": 7.781}, "sites": [["Sr", "4a", 0, 0, 0], ["N", "8c", 0.3451, 0.3451, 0.3451], ["O", "24d", 0.0246, 0.7262, 0.785]]}}, "values": {"volume_Å3_per_atom": 13.82, "density_g_per_cm3": 2.83, "formation_energy_eV_per_atom": -1.107, "band_gap_eV": 3.81, "least_direct_gap_eV": 3.81, "magnetic_order": "none"}, "measured": ["Measured at an unlisted temperature: a = 7.781 Å (Nowotny and Heger, Acta Crystallographica C, 1983; COD 9011344). The relaxed volume is 5.6% larger. In the measured cell, the relaxed fractional coordinates put every atom within 0.05 Å of its measured place."], "notes_on_the_results": {"notes": ["Relaxed Sr(NO₃)₂: space group Pa-3, 36 atoms in the primitive cell, 13.82 Å³ per atom, 2.83 g/cm³", "Neighbours: Sr has 12 O (6 at 2.75 and 6 at 2.90 Å) [distorted SrO₁₂ cuboctahedron]. N has 3 O at 1.26 Å. O has 1 N at 1.26 Å and 2 Sr at 2.75 and 2.90 Å. The shortest Sr–N distance is 3.24 Å.", "Formation energy: −1.107 eV per atom, from fcc Sr (space group Fm-3m), N₂ molecules and O₂ molecules.", "Magnetism: no moments survive from a start with parallel spins.", "Band gap (PBE): 3.81 eV, direct, at Γ."]}, "run_times": {"this_calculation": ["The learned potential PET-MAD, first guess at the structure, which DFT may not use (36 atoms): 12 s on 4 vCPUs (Intel Xeon).", "PBE single point, 2 runs (36 atoms): 8 s (5×5×5 k-mesh) and 11 s (3×3×3 k-mesh, spin-polarised) on 4 vCPUs (AMD EPYC).", "PBE relaxation (36 atoms, 3×3×3 k-mesh, 8 steps): 29 s on 4 vCPUs (AMD EPYC).", "PBE single point with band energies (36 atoms, 3×3×3 k-mesh, bands at 22 k-points): 9 s on 16 vCPUs (Intel Xeon).", "PBE single point with band energies (36 atoms, 3×3×3 k-mesh, bands at 2 k-points): 5 s on 4 vCPUs (AMD EPYC).", "Together these used 6.7 vCPU-minutes."]}}